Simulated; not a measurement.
{"formula": "MgNi6ZnN2", "space_group": "Fm-3m", "property": "plasma frequency and Fermi velocity", "method": {"name": "r²SCAN", "program": "The DFT code and BoltzTraP2 26.3.1", "known_error": "In our tests on 28 metals, its plasma frequencies missed the measured ones by 13% in the median and were mostly too high, most of all in the magnets Fe and FeSn, at 1.7 and 2.6 times the measured."}, "notes": ["BoltzTraP2 interpolated the bands from 455 irreducible k-points. The sums over the Fermi surface are at 300 K, without spin–orbit coupling. The plasma frequency is Drude's, unscreened. All electrons are taken to have one mean free path λ, which isn't calculated. Correlations that make electrons heavier are left out."], "structure": {"cell": {"a": 7.5}, "sites": [["Mg", "4a", 0, 0, 0], ["Ni", "24d", 0, 0.25, 0.25], ["Zn", "4b", 0.5, 0.5, 0.5], ["N", "8c", 0.25, 0.25, 0.25]], "relaxed_in": "r²SCAN", "starting_structure": "a calculated one, made by putting other elements into a structure from the Materials Project or the Crystallography Open Database and relaxing it with the learned potential PET-OMat"}, "values": {"plasma_frequency_eV": 3.43, "rms_fermi_velocity_1e5_m_per_s": 3.14, "resistivity_times_mean_free_path_1e-16_ohm_m2": 14.3}, "ground_state": {"method": "r²SCAN", "program": "dft", "energy_above_hull_meV_per_atom": 58, "magnetic_order": "none"}, "notes_on_the_results": {"notes": ["On their own k-mesh, these sums have 0.48 states per eV and atom at the Fermi level."]}, "run_times": {"this_property": ["r²SCAN single point with band energies, 3 runs (10 atoms, 432 k-points): from 9 s (bands at 35 k-points) to 20 s (bands at 165 k-points) on 4 vCPUs (AMD EPYC), summing to 41 s.", "r²SCAN single point with band energies, 4 runs (10 atoms, 432 k-points): from 12 s (bands at 320 k-points) to 14 s (bands at 455 k-points) on 16 vCPUs (AMD EPYC), summing to 53 s.", "BoltzTraP2, band interpolation and Boltzmann transport, 4 runs (10 atoms, 5 bands): from 5 s (35 irreducible k-points) to 8 s (455 irreducible k-points) on 4 vCPUs (AMD EPYC), summing to 25 s.", "Together these used 19 vCPU-minutes."]}}